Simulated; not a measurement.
{"formula": "Bi12SiO20", "space_group": "I23", "property": "the elastic constants, and the bulk, shear and Young's moduli, in a hybrid", "method": {"name": "small strains in a hybrid, starting from the crystal as relaxed in HSEsol", "program": "dft", "run_in": "HSEsol", "as_run": ["The DFT code strained the relaxed crystal in HSEsol. Its stresses are corrected for a coarse k-mesh by runs of r²SCAN."], "in_general": "The crystal is strained slightly along each independent direction, in the hybrid that relaxed it and its own magnetic order. Each cell's atoms are relaxed on a coarse k-mesh, and r²SCAN's change of stress on a fine one corrects for that, except in a magnetic or correlated insulator, or where a strain nearly closes r²SCAN's gap. The moduli are Hill's means at 0 K. The DFT code relaxes the crystal and each strained cell's atoms, and gives the stresses. Our own scripts combine them and fit the constants."}, "notes": ["The DFT code strained the relaxed crystal in HSEsol. Its stresses are corrected for a coarse k-mesh by runs of r²SCAN."], "structure": {"cell": {"a": 10.03}, "sites": [["Bi", "24f", 0.0163, 0.175, 0.3182], ["Si", "2a", 0, 0, 0], ["O", "8c", 0.1964, 0.1964, 0.1964], ["O", "8c", 0.4054, 0.4054, 0.4054], ["O", "24f", 0.0136, 0.3662, 0.7497]], "relaxed_in": "HSEsol", "starting_structure": "a measured one from the Crystallography Open Database"}, "values": {"bulk_modulus_in_GPa": 67, "shear_modulus_in_GPa": 34, "Young's_modulus_in_GPa": 87}, "notes_on_the_results": {"notes": ["Elastic constants in GPa (atoms relaxed under strains of about 1%): C₁₁ = 139, C₁₂ = 31.5, C₄₄ = 24.7.", "A polycrystal, by Hill's mean: bulk modulus 67.2 GPa, shear modulus 33.9 GPa, Young's modulus 87.0 GPa, Poisson's ratio 0.28.", "Held at the hybrid's lattice and not its own, and with its atoms relaxed, r²SCAN gives a bulk modulus of 77.0 GPa and a shear modulus of 37.9 GPa."]}, "run_times": {"this_calculation": ["r²SCAN relaxation in a fixed cell for the elastic constants, 3 runs (33 atoms, 32 k-points): from 1.9 min (7 steps) to 2.4 min (10 steps) on 16 vCPUs (AMD EPYC), summing to 6.6 min.", "HSEsol relaxation in a fixed cell for the elastic constants, 2 runs (33 atoms, 2×2×2 k-mesh): 9.7 min (8 steps) and 9.8 min (9 steps) on 16 vCPUs (AMD EPYC).", "r²SCAN single point for the elastic constants, 2 runs (33 atoms, 2×2×2 k-mesh): 15 s each on 4 vCPUs (AMD EPYC).", "r²SCAN single point for the elastic constants, 2 runs (33 atoms, 32 k-points): 18 s each on 16 vCPUs (Intel Xeon).", "Together these used 7.2 vCPU-hours."]}}